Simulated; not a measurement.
{"material": "amorphous Dy₀.₈Al₀.₂O₁.₅ on monolayer MoS₂", "family": "amorphous insulators on monolayer channels", "design": {"channel": "MoS2", "host": "Dy", "guest": "Al", "share": 0.2, "nitrogen": 0}, "what": "one periodic stack of amorphous Dy₀.₈Al₀.₂O₁.₅ and monolayer MoS₂, with two interfaces", "formula": "Al9Dy35Mo12H8O70S24", "method": "A stack is periodic, with one perfect trigonal prismatic sheet of 12 formula units between the two faces of a film of the insulator. The film was melted and quenched alone by the learned potential PET-MAD, with every mass set to 25 u, and four hydrogens on each face, which extra anions balance (two H₂O in an oxide). Restraints kept it within 21 Å, the anions apart, and each hydrogen on an anion near its face. That potential, with D3's dispersion, laid the sheet on the film and set the stack's height. Then r²SCAN+rVV10 relaxed its atoms for up to about eight steps at Γ, and r²SCAN at one other k-point lined up the sheet and the film's middle by the potentials at their atoms. The insulator's edges are medians over 6 cells of the glass alone, which PET-MAD quenched and r²SCAN relaxed. They are from PBE0 with 1/ε∞ of exact exchange, in one snapshot of PET-MAD's zero-point and 300 K vibrations. The sheet is cut from the 2H crystal, as r²SCAN+rVV10 relaxes that. Its edges are the free sheet's in HSE06, each moved as spin–orbit coupling moves r²SCAN's. The code is our DFT code, but for the crystal, the spin–orbit shifts and the glass's ε∞, which are VASP's.", "check_against_measurements": {"summary": "This method failed its check, against 20 barriers for holes by photoemission on MoS₂ and WS₂ of one or more layers. A change of insulator was 1.31 eV off (root mean square), where 0.5 was allowed and predicting no change gives 1.28. The values were 1.0 eV off, and the worst, one each of TiO₂ and ZnO, 2.5 eV. Three changes of channel on silica were 0.95 eV off, against 0.57. Six conduction edges by internal photoemission were from 0.4 eV too low to 1.4 eV too high. These figures are from before hydrogen was tethered to the anions in the melt. The channel's gap, which the barrier for electrons subtracts, is unchecked, as are the density, the permittivity and the bonds.", "properties": {}}, "known_limit": "Where our DFT code holds a lanthanide's 4f shell in the core, it uses pslibrary's PAW files with an added f projector. That projector was set by agreement with VASP, so a repeat in VASP isn't wholly independent.", "caveats": ["The barriers rest on the dipoles of the film's faces, which the potential and the assumed amount of hydrogen set, and the standard errors leave that out. The potential feels no long-range field, and nothing keeps a film unpolarised. So a stack's barriers are for the film's middle, between faces whose own can differ by 2 eV. An insulator that is grown on a sheet may meet it quite differently, and its screening of the sheet's gap isn't included.", "A stack has a gap if r²SCAN gives it over 0.3 eV at its one k-point. The others are averaged in, and the mean is unsound if they are the majority.", "The learned potential treated Dy as Y. DFT has Dy with its 4f shell in the core, so the edges leave out any 4f levels.", "By our own rule, a cell is partly crystallised if its cations' strongest Bragg peak is over half a perfect crystal's. Glassy ones have 0.15 to 0.4 of it, and some lie between.", "The hybrid's gaps of these glasses can miss those of real films by about 2 eV either way. Silica's is 9.9 eV against a measured 8.9 (Afanas'ev and Stesmans, 2000).", "The quick quench leaves defects in some films, such as molecules of water, or silicon with under four anions."], "this_stack": {"electron_barrier_ev": 3.146, "hole_barrier_ev": 0.498, "r2scan_gap_at_one_k_point_ev": 1.33}, "mean_of_all_stacks": {"electron_barrier_ev": 3.401, "hole_barrier_ev": 0.244, "percent_with_a_gap": 100.0}, "partly_crystallised": false, "strongest_bragg_peak_of_the_cations": 0.311, "closest_pair_across_without_hydrogen": {"atoms": "S–O", "angstrom": 2.91}, "hydrogens_on_no_anion": 0, "oxygens_with_two_or_more_hydrogens": 0, "quench_ps": 14.7, "structure_from_learned_potential": {"lattice_angstrom": [[11.0, 0.0, 0.0], [-5.5, 9.526, 0.0], [0.0, 0.0, 25.86]], "sites_fractional": [["Mo", 0.1524, 0.6555, 0.0559], ["S", 0.8196, 0.3229, 0.9962], ["S", 0.8215, 0.3248, 0.1162], ["Mo", 0.3182, 0.9888, 0.0573], ["S", 0.9862, 0.6566, 0.9957], ["S", 0.9852, 0.6565, 0.1158], ["Mo", 0.1534, 0.1564, 0.0562], ["S", 0.8204, 0.8237, 0.9961], ["S", 0.8203, 0.8236, 0.1163], ["Mo", 0.3194, 0.489, 0.0557], ["S", 0.9877, 0.1566, 0.996], ["S", 0.9873, 0.1573, 0.1163], ["Mo", 0.4874, 0.8234, 0.0562], ["S", 0.1532, 0.4893, 0.9956], ["S", 0.1535, 0.4887, 0.1157], ["Mo", 0.4863, 0.3234, 0.0564], ["S", 0.1537, 0.9899, 0.9965], ["S", 0.1519, 0.9896, 0.1167], ["Mo", 0.6544, 0.6568, 0.0562], ["S", 0.32, 0.3225, 0.9958], ["S", 0.3197, 0.3238, 0.1162], ["Mo", 0.8215, 0.9904, 0.0562], ["S", 0.4873, 0.6559, 0.9966], ["S", 0.4864, 0.6561, 0.1158], ["Mo", 0.6539, 0.1569, 0.057], ["S", 0.3199, 0.8243, 0.9964], ["S", 0.3205, 0.8228, 0.1163], ["Mo", 0.8199, 0.4901, 0.0559], ["S", 0.4843, 0.1536, 0.998], ["S", 0.4864, 0.157, 0.117], ["Mo", 0.9863, 0.8231, 0.0561], ["S", 0.653, 0.4895, 0.9959], ["S", 0.6539, 0.4905, 0.1162], ["Mo", 0.9872, 0.3231, 0.0559], ["S", 0.6552, 0.992, 0.9967], ["S", 0.6544, 0.99, 0.1166], ["O", 0.3813, 0.8158, 0.8055], ["Al", 0.9993, 0.0298, 0.7456], ["O", 0.5756, 0.8709, 0.5061], ["O", 0.378, 0.8796, 0.4241], ["Dy", 0.0029, 0.5075, 0.486], ["O", 0.0794, 0.9502, 0.5766], ["Dy", 0.0688, 0.5713, 0.7385], ["Dy", 0.1695, 0.0745, 0.648], ["O", 0.5565, 0.2786, 0.4858], ["O", 0.37, 0.0404, 0.6811], ["Dy", 0.1311, 0.3296, 0.5498], ["O", 0.9788, 0.4211, 0.8018], ["Dy", 0.7512, 0.3158, 0.7821], ["O", 0.259, 0.4929, 0.7446], ["O", 0.0021, 0.0989, 0.505], ["O", 0.0893, 0.6978, 0.4341], ["Dy", 0.843, 0.7795, 0.3231], ["Dy", 0.4837, 0.0079, 0.8652], ["Dy", 0.2628, 0.9265, 0.7562], ["Dy", 0.2974, 0.8169, 0.503], ["O", 0.7214, 0.4933, 0.8354], ["O", 0.1752, 0.9632, 0.4733], ["Dy", 0.2752, 0.4246, 0.6654], ["O", 0.5401, 0.177, 0.5946], ["Dy", 0.8433, 0.4323, 0.3471], ["O", 0.2867, 0.5504, 0.289], ["O", 0.6398, 0.9506, 0.3377], ["Al", 0.8235, 0.0804, 0.3448], ["Dy", 0.5562, 0.1072, 0.33], ["O", 0.1665, 0.1882, 0.4103], ["Dy", 0.7222, 0.82, 0.66], ["O", 0.622, 0.9194, 0.707], ["O", 0.6311, 0.3234, 0.3115], ["Al", 0.8107, 0.5657, 0.6721], ["O", 0.5458, 0.3134, 0.7634], ["O", 0.7617, 0.6783, 0.7016], ["O", 0.2818, 0.222, 0.5224], ["O", 0.7589, 0.5801, 0.3694], ["O", 0.5076, 0.5241, 0.5096], ["O", 0.7337, 0.7971, 0.5772], ["Dy", 0.368, 0.1746, 0.4358], ["O", 0.9574, 0.1642, 0.7581], ["O", 0.8528, 0.0782, 0.4132], ["O", 0.3346, 0.0732, 0.3549], ["Dy", 0.5374, 0.4473, 0.3281], ["O", 0.6818, 0.4443, 0.6296], ["Al", 0.2039, 0.6437, 0.2749], ["O", 0.2945, 0.6193, 0.4963], ["O", 0.0938, 0.3598, 0.4609], ["Al", 0.1326, 0.0514, 0.5211], ["O", 0.2597, 0.7434, 0.6962], ["Dy", 0.4427, 0.2917, 0.8334], ["O", 0.7661, 0.1958, 0.5091], ["Dy", 0.351, 0.5016, 0.4435], ["O", 0.8141, 0.4036, 0.431], ["Dy", 0.4836, 0.7255, 0.3134], ["Dy", 0.15, 0.6277, 0.6136], ["O", 0.8429, 0.5058, 0.7304], ["O", 0.1678, 0.0631, 0.7341], ["O", 0.9267, 0.0178, 0.3161], ["O", 0.0564, 0.7528, 0.7725], ["O", 0.5099, 0.8233, 0.8934], ["Dy", 0.4913, 0.3392, 0.5621], ["O", 0.7938, 0.4937, 0.5284], ["O", 0.8858, 0.9016, 0.7892], ["O", 0.9337, 0.9945, 0.6806], ["Dy", 0.5324, 0.2666, 0.6832], ["O", 0.5956, 0.1284, 0.4108], ["Dy", 0.4273, 0.7155, 0.7295], ["O", 0.2763, 0.5106, 0.5918], ["Al", 0.4322, 0.7022, 0.841], ["O", 0.306, 0.315, 0.3021], ["O", 0.5568, 0.2344, 0.8893], ["O", 0.4873, 0.651, 0.6561], ["O", 0.6718, 0.1052, 0.8213], ["O", 0.3758, 0.8164, 0.5852], ["O", 0.3529, 0.0649, 0.8243], ["O", 0.0983, 0.2284, 0.6261], ["O", 0.5716, 0.7349, 0.7975], ["O", 0.7518, 0.0844, 0.6102], ["O", 0.0599, 0.6135, 0.3185], ["O", 0.1255, 0.6457, 0.2174], ["Dy", 0.5843, 0.9071, 0.4246], ["O", 0.8693, 0.7488, 0.4753], ["Dy", 0.9072, 0.2006, 0.6763], ["Dy", 0.5114, 0.9892, 0.6386], ["O", 0.9645, 0.6533, 0.6356], ["Dy", 0.1525, 0.1063, 0.3348], ["O", 0.0401, 0.8764, 0.3759], ["O", 0.3183, 0.5293, 0.8545], ["O", 0.2124, 0.2227, 0.8406], ["O", 0.3379, 0.8163, 0.2999], ["O", 0.9988, 0.4171, 0.5636], ["O", 0.0543, 0.4353, 0.6708], ["Dy", 0.4784, 0.6793, 0.561], ["O", 0.3689, 0.2936, 0.64], ["Dy", 0.7211, 0.9611, 0.7849], ["Al", 0.0197, 0.1809, 0.4421], ["Dy", 0.6894, 0.5259, 0.4558], ["O", 0.4853, 0.6819, 0.3954], ["O", 0.4714, 0.3974, 0.4092], ["Dy", 0.2208, 0.8287, 0.3664], ["Dy", 0.8375, 0.683, 0.7804], ["O", 0.7157, 0.2252, 0.6962], ["O", 0.0923, 0.6967, 0.5397], ["Al", 0.6879, 0.2435, 0.4611], ["Dy", 0.7798, 0.0046, 0.5383], ["Dy", 0.1437, 0.3706, 0.8124], ["O", 0.6299, 0.6582, 0.2933], ["Dy", 0.7709, 0.3142, 0.5831], ["O", 0.8149, 0.2281, 0.3271], ["O", 0.9788, 0.7546, 0.2705], ["Al", 0.025, 0.817, 0.441], ["Dy", 0.9068, 0.7186, 0.5612], ["H", 0.1724, 0.6592, 0.185], ["H", 0.0023, 0.7373, 0.2363], ["H", 0.2806, 0.3867, 0.2919], ["H", 0.0212, 0.6714, 0.2975], ["H", 0.1696, 0.1221, 0.8383], ["H", 0.76, 0.5071, 0.8697], ["H", 0.527, 0.7913, 0.9257], ["H", 0.6314, 0.2918, 0.9127]]}, "structure_after_r2scan": {"lattice_angstrom": [[11.0, 0.0, 0.0], [-5.5, 9.526, 0.0], [0.0, 0.0, 25.86]], "sites_fractional": [["Mo", 0.1295, 0.6423, 0.0576], ["S", 0.7951, 0.3089, 0.9978], ["S", 0.7973, 0.3106, 0.1187], ["Mo", 0.2955, 0.9758, 0.0589], ["S", 0.9627, 0.6427, 0.9974], ["S", 0.9629, 0.6426, 0.1181], ["Mo", 0.1298, 0.143, 0.0581], ["S", 0.7963, 0.8098, 0.9977], ["S", 0.7965, 0.8093, 0.1187], ["Mo", 0.296, 0.4756, 0.0576], ["S", 0.9632, 0.1426, 0.9976], ["S", 0.9635, 0.1435, 0.1186], ["Mo", 0.4639, 0.8099, 0.0579], ["S", 0.1294, 0.4756, 0.997], ["S", 0.1297, 0.4751, 0.1177], ["Mo", 0.4626, 0.3093, 0.0584], ["S", 0.13, 0.9762, 0.9979], ["S", 0.1284, 0.9758, 0.1189], ["Mo", 0.63, 0.6429, 0.0582], ["S", 0.2965, 0.3088, 0.9974], ["S", 0.296, 0.31, 0.1185], ["Mo", 0.7971, 0.9766, 0.0584], ["S", 0.4636, 0.6422, 0.9978], ["S", 0.4625, 0.6425, 0.1183], ["Mo", 0.6293, 0.1433, 0.059], ["S", 0.2967, 0.8105, 0.9976], ["S", 0.2977, 0.8096, 0.1178], ["Mo", 0.7963, 0.4763, 0.058], ["S", 0.461, 0.1407, 0.9992], ["S", 0.4623, 0.1431, 0.1194], ["Mo", 0.9627, 0.8092, 0.058], ["S", 0.6291, 0.4757, 0.9977], ["S", 0.6299, 0.4764, 0.1186], ["Mo", 0.9629, 0.3094, 0.0578], ["S", 0.6316, 0.9792, 0.9985], ["S", 0.6299, 0.9759, 0.1189], ["O", 0.3873, 0.83, 0.8036], ["Al", 0.0038, 0.0326, 0.7453], ["O", 0.5795, 0.8746, 0.5059], ["O", 0.3795, 0.8702, 0.42], ["Dy", 0.006, 0.5042, 0.4854], ["O", 0.0836, 0.95, 0.5774], ["Dy", 0.0742, 0.5775, 0.7339], ["Dy", 0.1749, 0.0784, 0.6479], ["O", 0.5602, 0.2812, 0.4857], ["O", 0.374, 0.044, 0.6787], ["Dy", 0.1413, 0.3318, 0.5483], ["O", 0.9861, 0.429, 0.7974], ["Dy", 0.7627, 0.3164, 0.7754], ["O", 0.269, 0.5014, 0.744], ["O", 0.0094, 0.0981, 0.5044], ["O", 0.0928, 0.6945, 0.4325], ["Dy", 0.8562, 0.7886, 0.3256], ["Dy", 0.4898, 0.0166, 0.8623], ["Dy", 0.2705, 0.9329, 0.7542], ["Dy", 0.3011, 0.8141, 0.5005], ["O", 0.724, 0.4913, 0.8332], ["O", 0.1832, 0.9613, 0.4746], ["Dy", 0.2822, 0.4291, 0.6643], ["O", 0.5516, 0.1819, 0.5947], ["Dy", 0.8458, 0.4316, 0.3494], ["O", 0.2953, 0.5505, 0.2883], ["O", 0.6435, 0.9521, 0.3382], ["Al", 0.8267, 0.0813, 0.3468], ["Dy", 0.5595, 0.1074, 0.3329], ["O", 0.1721, 0.187, 0.4084], ["Dy", 0.7292, 0.8329, 0.657], ["O", 0.6301, 0.9272, 0.7083], ["O", 0.6355, 0.325, 0.3148], ["Al", 0.8136, 0.5716, 0.6704], ["O", 0.5572, 0.3129, 0.7607], ["O", 0.7736, 0.6915, 0.6988], ["O", 0.2875, 0.2213, 0.5218], ["O", 0.7664, 0.5837, 0.3694], ["O", 0.5117, 0.5243, 0.5081], ["O", 0.7395, 0.7974, 0.5749], ["Dy", 0.3708, 0.175, 0.4358], ["O", 0.9585, 0.1657, 0.7574], ["O", 0.8549, 0.0767, 0.4151], ["O", 0.34, 0.0709, 0.3564], ["Dy", 0.5454, 0.4531, 0.3286], ["O", 0.6824, 0.4516, 0.6283], ["Al", 0.2119, 0.6436, 0.2752], ["O", 0.3018, 0.6186, 0.4952], ["O", 0.0991, 0.3582, 0.4601], ["Al", 0.1385, 0.0503, 0.5217], ["O", 0.2683, 0.7507, 0.6942], ["Dy", 0.4615, 0.3006, 0.8311], ["O", 0.7723, 0.2019, 0.5126], ["Dy", 0.3565, 0.4987, 0.4428], ["O", 0.8144, 0.401, 0.4321], ["Dy", 0.4938, 0.7288, 0.3128], ["Dy", 0.1583, 0.6286, 0.6107], ["O", 0.8472, 0.5127, 0.7284], ["O", 0.1734, 0.0678, 0.7346], ["O", 0.9296, 0.0196, 0.3181], ["O", 0.063, 0.7589, 0.7693], ["O", 0.504, 0.8304, 0.8945], ["Dy", 0.498, 0.342, 0.5611], ["O", 0.7982, 0.4916, 0.5295], ["O", 0.889, 0.9029, 0.7881], ["O", 0.9436, 0.0002, 0.6799], ["Dy", 0.537, 0.2682, 0.6801], ["O", 0.5962, 0.1232, 0.4142], ["Dy", 0.4348, 0.7227, 0.7278], ["O", 0.2853, 0.5132, 0.5905], ["Al", 0.4283, 0.7125, 0.8403], ["O", 0.3157, 0.3098, 0.3007], ["O", 0.5562, 0.235, 0.894], ["O", 0.4948, 0.663, 0.6542], ["O", 0.6778, 0.1128, 0.82], ["O", 0.3782, 0.8165, 0.5827], ["O", 0.3609, 0.0749, 0.8225], ["O", 0.1055, 0.232, 0.6247], ["O", 0.5691, 0.7394, 0.799], ["O", 0.7524, 0.065, 0.6124], ["O", 0.0601, 0.6121, 0.3162], ["O", 0.1304, 0.6449, 0.2181], ["Dy", 0.5856, 0.9026, 0.4242], ["O", 0.8739, 0.7434, 0.4765], ["Dy", 0.916, 0.2007, 0.6744], ["Dy", 0.5135, 0.9885, 0.6356], ["O", 0.9677, 0.6433, 0.634], ["Dy", 0.157, 0.0986, 0.3322], ["O", 0.0412, 0.8807, 0.3808], ["O", 0.3054, 0.5461, 0.8575], ["O", 0.2345, 0.2423, 0.8351], ["O", 0.3424, 0.8138, 0.2994], ["O", 0.0088, 0.4191, 0.5631], ["O", 0.0657, 0.4371, 0.6693], ["Dy", 0.4865, 0.6828, 0.5594], ["O", 0.374, 0.2966, 0.6383], ["Dy", 0.7255, 0.9635, 0.785], ["Al", 0.0263, 0.1787, 0.4414], ["Dy", 0.6934, 0.5241, 0.4558], ["O", 0.4943, 0.6776, 0.3936], ["O", 0.4785, 0.3978, 0.4089], ["Dy", 0.2211, 0.8319, 0.3644], ["Dy", 0.8447, 0.6862, 0.778], ["O", 0.7312, 0.2385, 0.6905], ["O", 0.0956, 0.6956, 0.5377], ["Al", 0.6898, 0.2413, 0.4636], ["Dy", 0.7861, 0.0078, 0.537], ["Dy", 0.1524, 0.3825, 0.8106], ["O", 0.6444, 0.6656, 0.2921], ["Dy", 0.7839, 0.3279, 0.5858], ["O", 0.8166, 0.2283, 0.3298], ["O", 0.0578, 0.8489, 0.283], ["Al", 0.031, 0.8144, 0.4434], ["Dy", 0.91, 0.7183, 0.5613], ["H", 0.182, 0.6658, 0.1865], ["H", 0.0796, 0.8435, 0.2471], ["H", 0.2884, 0.3795, 0.2908], ["H", 0.0345, 0.6737, 0.2971], ["H", 0.1967, 0.1439, 0.8274], ["H", 0.7671, 0.5098, 0.867], ["H", 0.507, 0.7867, 0.9263], ["H", 0.6485, 0.296, 0.9075]]}, "definitions": "The barrier for holes is the channel's valence edge less the insulator's, and that for electrons is the insulator's conduction edge less the channel's. By our own rule, the glass's valence edge passes over one filled level for every 20 anions, which in oxides usually puts it 0.2 to 0.7 eV under the highest, and with nitrogen can put it further. Its conduction edge passes over up to as many empty levels that are spread over fewer than ten atoms.", "run_times": ["r²SCAN and HSE06 on the channel in our DFT code, 2 runs (3 to 12 atoms): 8 to 30 s each on 16 vCPUs (AMD EPYC, Intel Xeon).", "melt, quench and vibrations of the glass with PET-MAD, 6 runs (100 atoms): 2,158 to 2,478 s each on 4 vCPUs (AMD EPYC).", "r²SCAN relaxation of the glass in our DFT code, 6 runs (100 atoms): 211 to 619 s each on 16 vCPUs (AMD EPYC).", "levels of the glass in our DFT code, once with HSE06 and twice with dielectric-dependent PBE0, 6 runs (100 atoms): 226 to 355 s each on 16 vCPUs (AMD EPYC, Intel Xeon).", "melt and quench of the film with PET-MAD, 16 runs (122 atoms): 1,691 to 2,180 s each on 4 vCPUs (AMD EPYC).", "relaxation of the sheet on the film with PET-MAD and D3, 16 runs (158 atoms): 403 to 738 s each on 4 vCPUs (AMD EPYC).", "r²SCAN+rVV10 relaxation of the stack in our DFT code, 15 runs (158 atoms): 76 to 154 s each on 16 vCPUs (AMD EPYC, Intel Xeon).", "r²SCAN+rVV10 relaxation of the stack in our DFT code, with no result as it stopped with an error, 2 runs: 87 to 173 s each on 16 vCPUs (AMD EPYC)."]}